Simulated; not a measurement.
{"formula": "Ca5Sb3", "space_group": "P6_3/mcm", "property": "surface energy and work function", "of": {"face": "(1 0 -1 0)", "terminations": ["Ca, with Ca at 0.63 Å and Sb at 1.07 Å beneath it as cut", "CaSb, with Ca at 1.97 Å beneath it as cut"]}, "method": {"name": "r²SCAN+rVV10 on a slab", "program": "dft", "known_error": "In our r²SCAN tests on four faces of Fe and Ni, work functions were 0.25 to 1.0 eV too low, and Fe's mean surface energy matched measurement; other magnets' are untested."}, "notes": ["The slab was started in the crystal's magnetic order, and no other was tried at the face.", "The surface stress is rough: in our test on one face of a metal, it went from 0.8 to 1.9 N/m with the mesh and the thickness.", "The cut breaks 12.8 Ca–Ca (3.84 to 3.93 Å) and 12.8 Ca–Sb (3.08 to 3.28 Å) bonds per nm², for the two new faces together.", "The slab's two sides differ, so its energy and stress are their means, and any pair of numbers is in the order of the terminations.", "The slab is bare and stoichiometric. A learned potential (PET-OMat) chose its cut and starting positions, from which r²SCAN+rVV10 relaxed it, with its middle held. A reconstruction may have been missed, and no other thickness was tried.", "The values leave out spin–orbit coupling.", "The remaining notes are on the crystal's structure and ground state.", "A real form can lie above another if it is made at high pressure or temperature. DFT can also misrank two forms, as r²SCAN puts rutile above anatase, and hcp Co above bcc.", "r²SCAN+rVV10 can give a metal moments that are too large, or that the real one lacks, and can choose the wrong order."], "caution": "The crystal's structure or ground state is in some doubt; see the notes after the results.", "structure": {"cell": {"a": 9.012, "c": 6.939}, "sites": [["Ca", "4d", "1/3", "2/3", 0], ["Ca", "6g", 0.2519, 0, 0.25], ["Sb", "6g", 0.6114, 0, 0.25]], "relaxed_in": "r²SCAN+rVV10", "starting_structure": "a measured one from the Crystallography Open Database", "slab": {"atoms": 32, "thickness_A": 15.6, "surface_cell": {"a": 6.94, "b": 9.01, "gamma": 90.0}}}, "values": {"mean_surface_energy_J_per_m2": 0.79, "work_function_eV": [2.6, 2.78], "mean_tensile_surface_stress_averaged_over_directions_N_per_m": 0.7, "outer_atoms_move_out_from_slab_middle_A": [{"Ca": -0.09}, {"Ca": 0.19, "Sb": 0.03}]}, "ground_state": {"method": "r²SCAN+rVV10", "program": "dft", "energy_above_hull_meV_per_atom": 9, "magnetic_order": "ferromagnetic", "kind_of_order_is_decided_in_this_method": false}, "notes_on_the_results": {"notes": ["The remaining notes are on the crystal's structure and ground state.", "The crystal lies 9 meV per atom above another structure of this formula, one from the Materials Project in space group Pnma.", "The magnetic order is undecided, since a rougher run with opposed spins, which are slight within the atomic spheres, ended near or below parallel spins and wasn't followed up.", "The ground state's bands, in r²SCAN+rVV10, touch or overlap only slightly, and that functional can close a real gap."]}, "run_times": {"this_property": ["The learned potential PET-OMat, first guess at the structure, which DFT may not use (16 atoms): 9 s on 4 vCPUs (Intel Xeon).", "The learned potential PET-OMat, screening and relaxations of candidate slabs, 3 runs (at most 96 atoms): from 74 s (1 face) to 2.9 min (12 faces) on 16 vCPUs, summing to 5.6 min.", "r²SCAN+rVV10 relaxation in a fixed cell, 6 runs (32 atoms, spin-polarised, cell with vacuum): from 69 s (16 k-points, 5 steps) to 5.0 min (16 k-points, 6 steps) on 16 vCPUs (AMD EPYC), summing to 16 min.", "r²SCAN+rVV10 single point, 8 runs (spin-polarised): from 27 s (16 atoms, 360 k-points) to 7.4 min (32 atoms, 30 k-points, cell with vacuum) on 16 vCPUs (AMD EPYC), summing to 20 min.", "r²SCAN+rVV10 single point with band energies (32 atoms, 30 k-points, bands at 14 k-points, spin-polarised, cell with vacuum): 5.8 min on 16 vCPUs (AMD EPYC).", "Together these used 13 vCPU-hours.", "These runs were for 5 cuts of its faces together."]}}